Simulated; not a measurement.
{"formula": "AgInO2", "space_group": "R-3m", "property": "the gap, split-off energies, and Rashba and valley splittings of an insulator", "method": {"name": "a study of the band edges with spin–orbit coupling, starting from the crystal as relaxed in r²SCAN", "program": "dft", "settings": {"functional": "r2SCAN"}, "run_in": "r²SCAN with spin–orbit coupling", "as_run": ["The DFT code calculated the crystal again in r²SCAN with spin–orbit coupling, self-consistently and with no atom moved."], "in_general": "The DFT code finds the band edges self-consistently with spin–orbit coupling, on the ground state's structure. A Rashba or other linear coefficient is half the slope at which the spins' branches part, from where time reversal joins them. In r²SCAN, split-off energies lie typically 5% under the measurements in Carrier and Wei (arXiv:cond-mat/0403409). One giant Rashba splitting matches Sakano's photoemission (arXiv:1205.3005). The gaps are too narrow. The DFT code gives the levels and spins. Our own scripts take their differences and slopes, and take the crystal field out of a split-off energy by Hopfield's model."}, "notes": ["The DFT code calculated the crystal again in r²SCAN with spin–orbit coupling, self-consistently and with no atom moved.", "The crystal has an inversion, which with time reversal keeps every level twofold, so no band's spins are split."], "structure": {"cell": {"a": 3.284, "c": 18.951}, "sites": [["Ag", "3a", 0, 0, 0], ["In", "3b", 0, 0, 0.5], ["O", "6c", 0, 0, 0.11]], "relaxed_in": "r²SCAN", "starting_structure": "a measured one from the Crystallography Open Database"}, "values": {"band_gap_with_spin–orbit_coupling_in_r²SCAN_in_eV": 0.72, "split-off_energy_of_the_valence_edge_in_r²SCAN_in_eV": null, "spin_splitting_at_the_valence_edge_in_r²SCAN_in_meV": 0, "linear_coefficient_of_the_valence_edge's_spin_splitting_in_r²SCAN_in_eV_Å": 0, "share_of_Rashba's_pattern_in_the_valence_edge's_spins_in_r²SCAN_in_%": 0, "share_of_the_valence_edge's_spins_on_one_axis_in_r²SCAN_in_%": null, "overall_share_of_the_valence_edge's_spins_on_one_axis_in_r²SCAN_in_%": null, "split-off_energy_of_the_conduction_edge_in_r²SCAN_in_eV": null, "spin_splitting_at_the_conduction_edge_in_r²SCAN_in_meV": 0, "linear_coefficient_of_the_conduction_edge's_spin_splitting_in_r²SCAN_in_eV_Å": 0, "share_of_Rashba's_pattern_in_the_conduction_edge's_spins_in_r²SCAN_in_%": 0, "share_of_the_conduction_edge's_spins_on_one_axis_in_r²SCAN_in_%": null, "overall_share_of_the_conduction_edge's_spins_on_one_axis_in_r²SCAN_in_%": null, "valley_splitting_of_the_valence_edge_in_r²SCAN_in_meV": 0}, "notes_on_the_results": {"notes": ["Band gap with the coupling: 0.72 eV, indirect, from a point near k = (0.1, 0.45, 1) to Γ, against 0.73 eV without it. Here k is in the reciprocal axes of the conventional cell.", "Without the coupling, neither edge is a threefold level that lies clear of the other bands, so no split-off energy is given."]}, "run_times": {"this_calculation": ["r²SCAN+SOC single point with band energies (4 atoms, 256 k-points, with a search for the band edges over many further k-points): 5 s on 4 vCPUs (AMD EPYC)."]}}